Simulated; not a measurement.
{"formula": "CaCoRuSi2", "space_group": "I-4m2", "property": "Bader charges", "method": {"name": "r²SCAN, with Bader's analysis of the density", "program": "our DFT code", "known_error": "In our tests on over 100 crystals, our DFT code's and VASP's mean charges of an element differed by 0.01 e in the median, and by about 0.3 e at most, in perchlorates, where our DFT code's match a calculation with all the electrons."}, "notes": ["A Bader charge is not an oxidation state: in a salt it's usually smaller, and in an alloy it also counts how the atoms share the space.", "Our own script averages the atoms' charges, and gives any maximum of the density on a bond between two like atoms of a non-metal or metalloid to those atoms.", "Electrons between the atoms, as in an electride, count as an atom's unless the density has a maximum there.", "The remaining notes are on the crystal's structure and ground state.", "r²SCAN puts the magnetic metals Cr, Fe and Co too low in energy beside many of their compounds, so one that has been made can seem unstable, most of all where that element is among its competing phases."], "structure": {"cell": {"a": 4.028, "c": 9.8}, "sites": [["Ca", "2a", 0, 0, 0], ["Co", "2c", 0, 0.5, 0.25], ["Ru", "2d", 0, 0.5, 0.75], ["Si", "4e", 0, 0, 0.3661]], "relaxed_in": "r²SCAN", "starting_structure": "a calculated one from the Open Quantum Materials Database"}, "values": {"mean_charges_e": {"Ca": 1.4, "Co": -0.42, "Ru": -1.34, "Si": 0.18}, "mean_basin_volumes_Å3": {"Ca": 12.6, "Co": 14.5, "Ru": 20.9, "Si": 15.7}}, "ground_state": {"method": "r²SCAN", "program": "our DFT code", "energy_above_hull_meV_per_atom": 12, "magnetic_order": "none"}, "run_times": {"this_property": ["Our DFT code, r²SCAN single point with Bader charges (5 atoms, 1,125 k-points): 21 s on 4 vCPUs (AMD EPYC)."]}}